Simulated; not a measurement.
{"material": "Ge/In₀.₃₁₂₅Ga₀.₆₈₇₅As on Ge(110)", "family": "junctions between semiconductors of different families", "design": {"substrate": "Ge", "face": "110", "first": "Ge", "second": "In0.3125Ga0.6875As"}, "junction": "Ge/In₀.₃₁₂₅Ga₀.₆₈₇₅As on Ge(110)", "substrate": "Ge", "face": "110", "method": "VASP. Each layer is strained to the substrate's lattice and relaxed in r²SCAN+rVV10. Its band edges are HSE06's, plus the shift that spin–orbit coupling gives the valence edge in r²SCAN. A superlattice of the two, relaxed in r²SCAN, lines them up. An alloy's conduction edge is the centre of its lowest unfolded valley. Its valence edge comes from the centre of its cell's three top levels, split again by the standard three-band formula, with its parents' calculated splitting under this strain and the cell's own strength of spin–orbit coupling.", "check_against_measurements": {"summary": "Against 14 measured junctions between families, the barrier for holes missed by 0.38 eV on average and by up to 0.75. Ten have germanium or its tin alloy as one side, six of them from one laboratory, and all ten steps came out too large in size. Only two join a III–V to a II–VI, and both came out about 0.2 eV too small. The other two, with silicon and copper chloride, came out 0.6 eV too small, and silicon-rich layers were left out of these rules after that was seen. Ten were measured on (001), where the offset depends on the interface's make-up, and all were calculated on (110). Barriers for electrons missed by 0.34 on average, their changes were no better than predicting none, and the gaps weren't scored.", "properties": {"barrier for holes": {"bar": "missed, with values 0.38 eV off on average against a bar of 0.34, though its error in a change is 0.17 where predicting no change has 0.49", "least_change_taken_as_resolved": "0.65 eV"}}, "failed": {"barrier for electrons": "an error in a change of 0.34 eV, against a bar of 0.17 and 0.33 for predicting no change"}}, "limits": "The atoms are at rest and the interfaces abrupt. Each layer is taken as coherent and uniform, whether or not it could be grown so. This method's gaps are mostly too small, by up to about 0.3 eV in cubic III–V compounds, 0.5 in cubic II–VI ones and 0.9 in ZnO, so it can close a narrow gap that is really open. Real interfaces between families mix and dope each other, which is left out. Against the centre of the top levels in cells of 256 atoms, in r²SCAN without spin–orbit coupling, an alloy's valence edge was mostly within 0.04 eV, but up to 0.12 too low in alloys of very unlike anions, whose highest, partly localised level lay up to 0.18 above it. The small cell also mixes the valleys, so the conduction edge can lie 0.3 eV above the cell's lowest level, and is then uncertain by about 0.1.", "definition": "A barrier is the step in energy that a carrier meets in passing from the first layer into the second, as the mean of the superlattice's two interfaces. For electrons it is the second layer's conduction edge less the first's, and for holes the first layer's valence edge less the second's.", "barriers_eV": {"HSE06": {"electrons": -0.206, "holes": 0.381}, "HSE06 with spin–orbit coupling": {"electrons": -0.206, "holes": 0.393}}, "alignment_as_calculated": "of type II, with electrons in the second layer and holes in the first, whose edges lie 0.51 eV apart (within the method's error of touching), though its smaller barrier is near enough to zero for the method's error to change the type", "first_layer": {"material": "Ge", "cell": "four atoms", "unstrained_a_by_Vegards_law_A": 5.65, "mean_strain_in_plane_percent": 0.0, "strain_along_growth_axis_percent": -0.0, "mean_tensile_stress_in_plane_GPa": -0.1, "mean_bond_lengths_A": {"Ge–Ge": 2.447}, "band_gap_eV": {"HSE06": 0.812, "HSE06 with spin–orbit coupling": 0.716}, "HSE06_valleys_above_conduction_edge_eV": {"L": [-0.0, -0.0, 0.0, 0.0], "Γ": [0.09], "Δ": [0.24, 0.24, 0.24], "X": [0.44, 0.44, 0.44]}, "r2SCAN_splitting_of_top_two_valence_bands_eV": 0.0, "structure_before_relaxing": {"cell_A": [[3.995, 0.0, 0.0], [0.0, 5.65, 0.0], [0.0, 0.0, 3.995]], "symbols": ["Ge", "Ge", "Ge", "Ge"], "positions_A": [[0.0, 0.0, 0.999], [0.0, 1.412, 2.996], [1.998, 2.825, 2.996], [1.998, 4.238, 0.999]]}, "structure_after_relaxing": {"cell_A": [[3.995, 0.0, 0.0], [0.0, 5.65, 0.0], [0.0, 0.0, 3.995]], "symbols": ["Ge", "Ge", "Ge", "Ge"], "positions_A": [[0.0, 0.0, 0.999], [0.0, 1.412, 2.996], [1.998, 2.825, 2.996], [1.998, 4.238, 0.999]]}}, "second_layer": {"material": "In0.3125Ga0.6875As", "cell": "one special quasirandom structure of 32 atoms", "unstrained_a_by_Vegards_law_A": 5.787, "mean_strain_in_plane_percent": -2.37, "strain_along_growth_axis_percent": 1.61, "mean_tensile_stress_in_plane_GPa": -3.6, "mean_bond_lengths_A": {"Ga–As": 2.44, "In–As": 2.576}, "band_gap_eV": {"HSE06": 0.987, "HSE06 with spin–orbit coupling": 0.903}, "HSE06_valleys_above_conduction_edge_eV": {"Γ": [0.0], "L": [0.8, 0.8, 0.37, 0.37], "X": [0.94, 0.94, 0.54], "Δ": [0.96, 0.96, 0.59]}, "splitting_of_top_two_valence_bands_from_its_parents_under_this_strain_eV": 0.139, "small_cells_own_highest_level_above_the_valence_edge_eV": 0.011, "structure_before_relaxing": {"cell_A": [[7.99, 0.0, 0.0], [0.0, 11.3, 0.0], [0.0, 0.0, 8.303]], "symbols": ["In", "As", "Ga", "As", "In", "As", "In", "As", "Ga", "As", "In", "As", "Ga", "As", "Ga", "As", "In", "As", "Ga", "As", "Ga", "As", "Ga", "As", "Ga", "As", "Ga", "As", "Ga", "As", "Ga", "As"], "positions_A": [[0.0, 0.0, 1.038], [0.0, 1.412, 3.113], [1.998, 2.825, 3.113], [1.998, 4.238, 1.038], [0.0, 0.0, 5.189], [0.0, 1.412, 7.265], [1.998, 2.825, 7.265], [1.998, 4.238, 5.189], [0.0, 5.65, 1.038], [0.0, 7.062, 3.113], [1.998, 8.475, 3.113], [1.998, 9.888, 1.038], [0.0, 5.65, 5.189], [0.0, 7.062, 7.265], [1.998, 8.475, 7.265], [1.998, 9.888, 5.189], [3.995, 0.0, 1.038], [3.995, 1.412, 3.113], [5.993, 2.825, 3.113], [5.993, 4.238, 1.038], [3.995, 0.0, 5.189], [3.995, 1.412, 7.265], [5.993, 2.825, 7.265], [5.993, 4.238, 5.189], [3.995, 5.65, 1.038], [3.995, 7.062, 3.113], [5.993, 8.475, 3.113], [5.993, 9.888, 1.038], [3.995, 5.65, 5.189], [3.995, 7.062, 7.265], [5.993, 8.475, 7.265], [5.993, 9.888, 5.189]]}, "structure_after_relaxing": {"cell_A": [[7.99, 0.0, 0.0], [0.0, 11.3, 0.0], [0.0, 0.0, 8.316]], "symbols": ["In", "As", "Ga", "As", "In", "As", "In", "As", "Ga", "As", "In", "As", "Ga", "As", "Ga", "As", "In", "As", "Ga", "As", "Ga", "As", "Ga", "As", "Ga", "As", "Ga", "As", "Ga", "As", "Ga", "As"], "positions_A": [[-0.041, 0.02, 1.048], [0.004, 1.57, 3.12], [2.02, 2.921, 3.139], [2.008, 4.329, 1.137], [-0.033, 0.023, 5.194], [-0.099, 1.51, 7.281], [2.025, 2.934, 7.263], [1.998, 4.355, 5.103], [-0.039, 5.661, 1.04], [-0.099, 6.964, 3.128], [2.01, 8.438, 3.138], [1.997, 9.781, 0.934], [-0.036, 5.669, 5.193], [0.0, 7.014, 7.26], [2.013, 8.41, 7.255], [2.09, 9.873, 5.299], [4.033, 0.028, 1.044], [3.995, 1.476, 3.218], [5.974, 2.912, 3.136], [5.972, 4.222, 1.027], [4.04, 0.005, 5.198], [4.1, 1.415, 7.178], [5.97, 2.917, 7.259], [5.99, 4.247, 5.21], [4.024, 5.667, 1.04], [4.092, 6.942, 3.119], [5.977, 8.41, 3.133], [5.989, 9.666, 1.05], [4.028, 5.668, 5.195], [3.994, 6.992, 7.273], [5.978, 8.403, 7.258], [5.91, 9.756, 5.183]]}}, "superlattice_before_relaxing": {"cell_A": [[7.99, 0.0, 0.0], [0.0, 11.3, 0.0], [0.0, 0.0, 32.612]], "symbols": ["Ge", "Ge", "Ge", "Ge", "Ge", "Ge", "Ge", "Ge", "Ge", "Ge", "Ge", "Ge", "Ge", "Ge", "Ge", "Ge", "Ge", "Ge", "Ge", "Ge", "Ge", "Ge", "Ge", "Ge", "Ge", "Ge", "Ge", "Ge", "Ge", "Ge", "Ge", "Ge", "Ge", "Ge", "Ge", "Ge", "Ge", "Ge", "Ge", "Ge", "Ge", "Ge", "Ge", "Ge", "Ge", "Ge", "Ge", "Ge", "Ge", "Ge", "Ge", "Ge", "Ge", "Ge", "Ge", "Ge", "Ge", "Ge", "Ge", "Ge", "Ge", "Ge", "Ge", "Ge", "In", "As", "Ga", "As", "In", "As", "In", "As", "Ga", "As", "In", "As", "Ga", "As", "Ga", "As", "In", "As", "Ga", "As", "Ga", "As", "Ga", "As", "Ga", "As", "Ga", "As", "Ga", "As", "Ga", "As", "In", "As", "Ga", "As", "In", "As", "In", "As", "Ga", "As", "In", "As", "Ga", "As", "Ga", "As", "In", "As", "Ga", "As", "Ga", "As", "Ga", "As", "Ga", "As", "Ga", "As", "Ga", "As", "Ga", "As"], "positions_A": [[7.99, 0.0, 0.999], [7.99, 1.412, 2.996], [1.998, 2.825, 2.996], [1.998, 4.238, 0.999], [7.99, 0.0, 4.994], [7.99, 1.412, 6.992], [1.998, 2.825, 6.992], [1.998, 4.238, 4.994], [7.99, 0.0, 8.989], [7.99, 1.412, 10.987], [1.998, 2.825, 10.987], [1.998, 4.238, 8.989], [7.99, 0.0, 12.984], [7.99, 1.412, 14.982], [1.998, 2.825, 14.982], [1.998, 4.238, 12.984], [7.99, 5.65, 0.999], [7.99, 7.062, 2.996], [1.998, 8.475, 2.996], [1.998, 9.888, 0.999], [7.99, 5.65, 4.994], [7.99, 7.062, 6.992], [1.998, 8.475, 6.992], [1.998, 9.888, 4.994], [7.99, 5.65, 8.989], [7.99, 7.062, 10.987], [1.998, 8.475, 10.987], [1.998, 9.888, 8.989], [7.99, 5.65, 12.984], [7.99, 7.062, 14.982], [1.998, 8.475, 14.982], [1.998, 9.888, 12.984], [3.995, 0.0, 0.999], [3.995, 1.412, 2.996], [5.993, 2.825, 2.996], [5.993, 4.238, 0.999], [3.995, 0.0, 4.994], [3.995, 1.412, 6.992], [5.993, 2.825, 6.992], [5.993, 4.238, 4.994], [3.995, 0.0, 8.989], [3.995, 1.412, 10.987], [5.993, 2.825, 10.987], [5.993, 4.238, 8.989], [3.995, 0.0, 12.984], [3.995, 1.412, 14.982], [5.993, 2.825, 14.982], [5.993, 4.238, 12.984], [3.995, 5.65, 0.999], [3.995, 7.062, 2.996], [5.993, 8.475, 2.996], [5.993, 9.888, 0.999], [3.995, 5.65, 4.994], [3.995, 7.062, 6.992], [5.993, 8.475, 6.992], [5.993, 9.888, 4.994], [3.995, 5.65, 8.989], [3.995, 7.062, 10.987], [5.993, 8.475, 10.987], [5.993, 9.888, 8.989], [3.995, 5.65, 12.984], [3.995, 7.062, 14.982], [5.993, 8.475, 14.982], [5.993, 9.888, 12.984], [7.949, 0.02, 17.028], [0.004, 1.57, 19.1], [2.02, 2.921, 19.12], [2.008, 4.329, 17.118], [7.958, 0.023, 21.174], [7.891, 1.51, 23.261], [2.025, 2.934, 23.244], [1.998, 4.355, 21.084], [7.951, 5.661, 17.021], [7.891, 6.964, 19.108], [2.01, 8.438, 19.119], [1.997, 9.781, 16.915], [7.954, 5.669, 21.174], [0.0, 7.014, 23.24], [2.013, 8.41, 23.235], [2.09, 9.873, 21.279], [4.033, 0.028, 17.025], [3.995, 1.476, 19.198], [5.974, 2.912, 19.117], [5.972, 4.222, 17.008], [4.04, 0.005, 21.179], [4.1, 1.415, 23.158], [5.97, 2.917, 23.24], [5.99, 4.247, 21.19], [4.024, 5.667, 17.021], [4.092, 6.942, 19.1], [5.977, 8.41, 19.114], [5.989, 9.666, 17.03], [4.028, 5.668, 21.175], [3.994, 6.992, 23.254], [5.978, 8.403, 23.239], [5.91, 9.756, 21.163], [7.949, 0.02, 25.344], [0.004, 1.57, 27.416], [2.02, 2.921, 27.435], [2.008, 4.329, 25.434], [7.958, 0.023, 29.49], [7.891, 1.51, 31.577], [2.025, 2.934, 31.559], [1.998, 4.355, 29.4], [7.951, 5.661, 25.337], [7.891, 6.964, 27.424], [2.01, 8.438, 27.434], [1.997, 9.781, 25.23], [7.954, 5.669, 29.49], [0.0, 7.014, 31.556], [2.013, 8.41, 31.551], [2.09, 9.873, 29.595], [4.033, 0.028, 25.341], [3.995, 1.476, 27.514], [5.974, 2.912, 27.433], [5.972, 4.222, 25.324], [4.04, 0.005, 29.495], [4.1, 1.415, 31.474], [5.97, 2.917, 31.556], [5.99, 4.247, 29.506], [4.024, 5.667, 25.337], [4.092, 6.942, 27.416], [5.977, 8.41, 27.43], [5.989, 9.666, 25.346], [4.028, 5.668, 29.491], [3.994, 6.992, 31.569], [5.978, 8.403, 31.555], [5.91, 9.756, 29.479]]}, "superlattice_after_relaxing": {"cell_A": [[7.99, 0.0, 0.0], [0.0, 11.3, 0.0], [0.0, 0.0, 32.612]], "symbols": ["Ge", "Ge", "Ge", "Ge", "Ge", "Ge", "Ge", "Ge", "Ge", "Ge", "Ge", "Ge", "Ge", "Ge", "Ge", "Ge", "Ge", "Ge", "Ge", "Ge", "Ge", "Ge", "Ge", "Ge", "Ge", "Ge", "Ge", "Ge", "Ge", "Ge", "Ge", "Ge", "Ge", "Ge", "Ge", "Ge", "Ge", "Ge", "Ge", "Ge", "Ge", "Ge", "Ge", "Ge", "Ge", "Ge", "Ge", "Ge", "Ge", "Ge", "Ge", "Ge", "Ge", "Ge", "Ge", "Ge", "Ge", "Ge", "Ge", "Ge", "Ge", "Ge", "Ge", "Ge", "In", "As", "Ga", "As", "In", "As", "In", "As", "Ga", "As", "In", "As", "Ga", "As", "Ga", "As", "In", "As", "Ga", "As", "Ga", "As", "Ga", "As", "Ga", "As", "Ga", "As", "Ga", "As", "Ga", "As", "In", "As", "Ga", "As", "In", "As", "In", "As", "Ga", "As", "In", "As", "Ga", "As", "Ga", "As", "In", "As", "Ga", "As", "Ga", "As", "Ga", "As", "Ga", "As", "Ga", "As", "Ga", "As", "Ga", "As"], "positions_A": [[7.974, 0.004, 1.049], [7.987, 1.507, 2.982], [1.994, 2.927, 3.0], [2.005, 4.37, 1.038], [7.99, 0.105, 4.985], [7.987, 1.518, 6.975], [1.996, 2.927, 7.004], [1.996, 4.324, 5.003], [7.986, 0.096, 8.957], [7.987, 1.497, 10.952], [1.995, 2.911, 10.998], [1.996, 4.335, 9.004], [7.989, 0.098, 12.949], [7.979, 1.536, 14.903], [1.995, 2.917, 14.938], [1.995, 4.365, 12.972], [7.971, 5.726, 0.987], [7.981, 7.174, 2.969], [1.992, 8.584, 2.985], [1.996, 9.914, 0.938], [7.99, 5.738, 4.959], [7.987, 7.152, 6.966], [1.995, 8.567, 6.98], [1.993, 9.986, 4.986], [7.986, 5.749, 8.978], [7.988, 7.176, 10.971], [1.994, 8.586, 10.978], [1.994, 9.988, 8.973], [7.989, 5.766, 12.965], [7.988, 7.049, 15.043], [1.993, 8.456, 14.934], [1.993, 9.976, 12.997], [4.011, 0.004, 0.998], [3.995, 1.511, 2.946], [5.993, 2.927, 2.967], [5.979, 4.3, 0.942], [3.99, 0.103, 4.958], [3.992, 1.514, 6.962], [5.989, 2.927, 6.982], [5.989, 4.328, 4.975], [3.993, 0.096, 8.955], [3.993, 1.493, 10.96], [5.989, 2.912, 10.988], [5.988, 4.333, 8.989], [3.991, 0.095, 12.968], [4.002, 1.537, 14.929], [5.992, 2.926, 14.918], [5.989, 4.377, 12.957], [4.01, 5.735, 1.028], [4.0, 7.192, 2.989], [5.995, 8.585, 3.002], [5.993, 9.883, 0.938], [3.991, 5.74, 4.966], [3.993, 7.152, 6.97], [5.989, 8.569, 6.988], [5.992, 9.997, 4.995], [3.993, 5.75, 8.979], [3.991, 7.177, 10.968], [5.989, 8.585, 11.005], [5.99, 9.984, 8.99], [3.99, 5.768, 12.959], [3.994, 7.062, 15.027], [5.994, 8.46, 14.984], [5.992, 9.981, 13.032], [7.958, 0.028, 16.974], [0.006, 1.468, 19.127], [2.024, 2.81, 19.105], [2.006, 4.184, 17.048], [7.957, -0.088, 21.193], [7.892, 1.399, 23.282], [2.028, 2.821, 23.225], [1.999, 4.256, 21.068], [7.975, 5.594, 17.028], [7.901, 6.849, 19.14], [2.016, 8.327, 19.137], [1.998, 9.755, 16.978], [7.959, 5.57, 21.206], [0.004, 6.915, 23.265], [2.015, 8.313, 23.251], [2.093, 9.768, 21.293], [4.023, 0.039, 17.02], [3.998, 1.374, 19.255], [5.975, 2.804, 19.148], [5.983, 4.157, 17.052], [4.043, -0.103, 21.217], [4.107, 1.308, 23.191], [5.976, 2.813, 23.252], [5.994, 4.151, 21.211], [4.008, 5.598, 16.992], [4.086, 6.812, 19.113], [5.974, 8.287, 19.125], [5.988, 9.669, 17.109], [4.028, 5.566, 21.2], [3.995, 6.892, 23.273], [5.98, 8.301, 23.246], [5.91, 9.643, 21.171], [7.952, -0.076, 25.381], [0.007, 1.485, 27.452], [2.022, 2.838, 27.428], [2.011, 4.22, 25.415], [7.958, -0.066, 29.525], [7.9, 1.377, 31.669], [2.03, 2.844, 31.588], [1.998, 4.241, 29.408], [7.958, 5.555, 25.347], [7.894, 6.853, 27.433], [2.012, 8.33, 27.434], [2.001, 9.686, 25.243], [7.955, 5.563, 29.501], [0.002, 7.03, 31.5], [2.014, 8.446, 31.601], [2.093, 9.792, 29.571], [4.034, -0.065, 25.381], [4.0, 1.4, 27.543], [5.979, 2.829, 27.436], [5.976, 4.123, 25.327], [4.044, -0.09, 29.506], [4.095, 1.284, 31.531], [5.969, 2.829, 31.615], [5.995, 4.121, 29.528], [4.025, 5.561, 25.348], [4.094, 6.829, 27.431], [5.979, 8.299, 27.408], [5.989, 9.571, 25.343], [4.033, 5.558, 29.512], [3.996, 7.001, 31.532], [5.979, 8.446, 31.558], [5.913, 9.672, 29.425]]}, "run_times": ["r²SCAN+rVV10 relaxation of a strained layer in VASP, 2 runs (4 to 32 atoms): 65 to 2,176 s each on 16 vCPUs (AMD EPYC, Intel Xeon).", "r²SCAN and HSE06 levels of a strained layer in VASP, 2 runs (4 to 32 atoms): 246 to 2,193 s each on 16 vCPUs (AMD EPYC, Intel Xeon).", "r²SCAN levels of a strained layer, without and with spin–orbit coupling, in VASP, 2 runs (4 to 32 atoms): 62 to 963 s each on 16 vCPUs (AMD EPYC, Intel Xeon).", "r²SCAN relaxation of the superlattice in VASP, 2 runs (128 atoms): 1,837 to 4,266 s each on 60 vCPUs (AMD EPYC)."]}